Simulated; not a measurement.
{"formula": "K2NaLiS2", "space_group": "Ibam", "property": "spin–orbit splittings at the band edges", "method": {"name": "r²SCAN with spin–orbit coupling", "program": "dft", "known_error": "In our tests on 11 semiconductors with no atom heavier than tellurium, r²SCAN's split-off energies were typically 5% under the measured ones (in Carrier and Wei, arXiv:cond-mat/0403409), while its gaps are usually too narrow, and its spin splittings have had only one test against measurement (Sakano et al., arXiv:1205.3005)."}, "notes": ["The bands, and so the gap, were made self-consistent with spin–orbit coupling, with no atom moved.", "The crystal has an inversion, which with time reversal keeps every level twofold, so no band's spins are split.", "Coordinates of k are in the reciprocal axes of the conventional cell.", "The remaining notes are on the crystal's structure and ground state.", "The gap in r²SCAN is typically 20 to 30% too narrow, by our tests."], "structure": {"cell": {"a": 6.369, "b": 14.194, "c": 6.288}, "sites": [["K", "8j", 0.2451, 0.3268, 0], ["Na", "4a", 0, 0, 0.25], ["Li", "4b", 0.5, 0, 0.25], ["S", "8j", 0.2284, 0.6008, 0]], "relaxed_in": "r²SCAN", "starting_structure": "a calculated one from the Alexandria database"}, "values": {"r²SCAN_gap_without_the_coupling_eV": 3.4, "r²SCAN_gap_with_the_coupling_eV": 3.38, "valence_top_at": "zone-boundary point k = (0, 1, 0)", "conduction_bottom_at": "Γ", "valence_spin_splitting_meV": 0, "valence_spin_splitting_coefficient_α_eV_Å": 0, "conduction_spin_splitting_meV": 0, "conduction_spin_splitting_coefficient_α_eV_Å": 0}, "ground_state": {"method": "r²SCAN", "program": "dft", "energy_above_hull_meV_per_atom": 16, "magnetic_order": "none"}, "notes_on_the_results": {"notes": ["Without the coupling, neither edge is a threefold level that lies clear of the other bands, so no split-off energy is given."]}, "run_times": {"this_property": ["r²SCAN+SOC single point with band energies (12 atoms, 32 k-points, with a search for the band edges over many further k-points): 11 s on 16 vCPUs (Intel Xeon)."]}}